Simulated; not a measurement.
{"formula": "Co2FeGe", "space_group": "Fm-3m", "property": "relaxed structure and ground state", "method": {"name": "r²SCAN", "program": "VASP 6.6.1", "in_general": "The crystal is relaxed with density functional theory in VASP, a plane-wave PAW code, using r²SCAN, a meta-GGA functional, with spin. DFT starts from a learned potential's guess (PET-MAD or PET-OMat) where that lies near the starting structure, and from the starting structure too where the guess goes far. A few collinear magnetic orders are tried wherever a moment survives, and the relaxation keeps the starting symmetry unless such an order lowers it. All this is at 0 K, for perfectly ordered crystals, without zero-point energy, spin–orbit coupling, a Hubbard U or long-range dispersion forces. VASP gives the energies, forces and stresses, and our own optimiser moves the atoms and the cell, with the stress corrected for the finite cutoff.", "caveats": ["r²SCAN puts the magnetic metals Cr, Fe and Co too low in energy beside many of their compounds, so one that has been made can seem unstable, most of all where that element is among its competing phases. In our tests, the formation energies of CoSb, Co₂P, Zr₂Co, HfCo₂, FeGe, FeSi and Cr₃Si lay about 0.1 to 0.2 eV per atom above measured ones, but those of Pt's alloys with Cr or Fe (CrPt₃, FePt, FePt₃ and Fe₃Pt) lay about as far below."]}, "notes": ["r²SCAN puts the magnetic metals Cr, Fe and Co too low in energy beside many of their compounds, so one that has been made can seem unstable, most of all where that element is among its competing phases. In our tests, the formation energies of CoSb, Co₂P, Zr₂Co, HfCo₂, FeGe, FeSi and Cr₃Si lay about 0.1 to 0.2 eV per atom above measured ones, but those of Pt's alloys with Cr or Fe (CrPt₃, FePt, FePt₃ and Fe₃Pt) lay about as far below."], "structure": {"cell": {"a": 5.7}, "sites": [["Co", "8c", 0.25, 0.25, 0.25], ["Fe", "4a", 0, 0, 0], ["Ge", "4b", 0.5, 0.5, 0.5]], "relaxed_in": "r²SCAN", "starting_structure": "a calculated one from the Materials Project", "before_relaxation": {"space_group": "Fm-3m", "cell": {"a": 5.703}, "sites": [["Co", "8c", 0.25, 0.25, 0.25], ["Fe", "4a", 0, 0, 0], ["Ge", "4b", 0.5, 0.5, 0.5]]}}, "values": {"volume_Å3_per_atom": 11.58, "density_g_per_cm3": 8.83, "formation_energy_eV_per_atom": -0.209, "cohesive_energy_eV_per_atom": 4.69, "band_gap_eV": 0.0, "magnetic_order": "ferromagnetic", "net_spin_moment_μB_per_formula_unit": 6.0, "largest_atomic_spin_moment_μB": 3.12}, "notes_on_the_results": {"notes": ["Relaxed Co₂FeGe: space group Fm-3m, 4 atoms in the primitive cell, 11.58 Å³ per atom, 8.83 g/cm³", "Neighbours: Co has 4 Ge at 2.47 Å, 4 Fe at 2.47 Å and 6 Co at 2.85 Å. Fe has 8 Co at 2.47 Å and 6 Ge at 2.85 Å. Ge has 8 Co at 2.47 Å and 6 Fe at 2.85 Å.", "Formation energy: −0.209 eV per atom, from ferromagnetic fcc Co (space group Fm-3m, lower in r²SCAN than its usual form), ferromagnetic bcc Fe (space group Im-3m) and Ge (space group Fd-3m).", "Cohesive energy: 4.69 eV per atom, from free atoms. The elements' own are Co 4.70, Fe 4.66, Ge 3.87. These all leave out spin–orbit coupling, which usually lowers a free atom's energy more than a bound one's, and so would probably lower the crystal's cohesive energy by up to about 0.09 eV per atom.", "Magnetism: ferromagnetic, with a net moment of 6.00 μB per formula unit (μ₀M = 1.510 T). The moments within atomic spheres, whose radii are about 0.4 of each atom's shortest bond and so grow with it, are Co 1.54, Fe 3.12 μB.", "This is the lowest state found from nine collinear starts. On the structure relaxed from parallel spins, rougher runs with fewer k-points give the states these energies in meV per Co or Fe atom, by the share of pairs that are opposed: parallel, 0; 1/4 of Co–Fe at 2.47 Å and 1/3 of Co–Co at 2.85 Å, +154; 1/4 of Co–Fe at 2.47 Å and half of Co–Co at 2.85 Å, +186. With each relaxed and with the full k-points, the best other state of short period lies 179 meV per Co or Fe atom higher. An order that turns over less often, as with two layers up and two down, or unevenly, as with one spin in four, lies closer to parallel spins, at +143 meV per Co or Fe atom with the full k-points, but isn't counted as the best other state. The list leaves out further states, from +274 up.", "Band gap (r²SCAN): none, so it is a metal. The density of states at the Fermi level, averaged over about 0.1 eV, is 0.15 per eV per atom. Its spin polarisation is 100%, in favour of the majority spin. It is a half-metal: the minority spin has a gap of 0.74 eV, with the Fermi level 0.52 eV above the gap's lower edge."]}, "run_times": {"this_calculation": ["VASP, r²SCAN single point, 9 runs (light settings): from 38 s (4 atoms, 5×5×5 k-mesh, spin-polarised) to 66 min (8 atoms, 256 k-points, spin-polarised) on 4 vCPUs (Intel Xeon), summing to 1.8 h.", "VASP, r²SCAN single point, 4 runs (spin-polarised): from 7.9 min (8 atoms, 500 k-points) to 2.3 h (16 atoms, 240 k-points) on 16 vCPUs (AMD EPYC), summing to 2.7 h.", "The learned potential PET-OMat, finite-difference Hessian to precondition DFT's relaxation, 6 runs: from 8 s to 11 s (both of those: 4 atoms) on 4 vCPUs, summing to 53 s.", "VASP, r²SCAN relaxation (4 atoms, 432 k-points, spin-polarised, 3 steps): 3.2 min on 4 vCPUs (Intel Xeon).", "VASP, r²SCAN relaxation, 5 runs (spin-polarised): from 4.1 min (4 atoms, 13×13×13 k-mesh, 2 steps) to 49 min (16 atoms, 108 k-points, 5 steps) on 16 vCPUs, summing to 96 min.", "VASP, r²SCAN single point with band energies (4 atoms, 13×13×13 k-mesh, bands at 114 k-points, spin-polarised): 2.3 min on 16 vCPUs (Intel Xeon).", "Together these used 77 vCPU-hours."]}}